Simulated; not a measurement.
{"formula": "CaMoO4", "space_group": "C2/m", "property": "quasiparticle band gap", "method": {"name": "G₀W₀ from r²SCAN, without phonons or spin–orbit coupling, but for the values that name the coupling", "program": "dft", "known_error": "In our tests on 47 oxides of early transition metals, G₀W₀ from r²SCAN was nearly always too wide: by 0.3 eV on average against ten band gaps, and by 1.2 against 37 edges of absorption. With Ti, V or Cr that is probably partly because our basis is incomplete."}, "notes": ["For the gap with spin–orbit coupling, each band edge is moved as the coupling moves it in r²SCAN.", "Excitons absorb light below this gap: by some tens of meV in a covalent semiconductor, by up to several tenths of an eV in an oxide, and by 1 to 4 eV where molecular ions or separate groups, such as NO₂⁻ or VO₄³⁻, hold them.", "The DFT code gives the quasiparticle levels, and our own scripts extrapolate them in plane waves and k-points and interpolate them onto a denser mesh of k-points.", "Coordinates of k are in the reciprocal axes of the conventional cell."], "caution": "Some of these results are doubtful; see the notes after them.", "structure": {"cell": {"a": 10.997, "b": 10.059, "c": 7.465, "beta": 103.58}, "sites": [["Ca", "4g", 0, 0.1879, 0], ["Ca", "4i", 0.2117, 0, 0.3663], ["Mo", "4h", 0, 0.25, 0.5], ["Mo", "4i", 0.2684, 0, 0.9029], ["O", "4i", 0.1453, 0, 0.0316], ["O", "4i", 0.202, 0, 0.6658], ["O", "8j", 0.0445, 0.1551, 0.3218], ["O", "8j", 0.1272, 0.3491, 0.6037], ["O", "8j", 0.1418, 0.3566, 0.0397]], "relaxed_in": "r²SCAN", "starting_structure": "a guess, made by putting other elements into another crystal's structure, and relaxing or resizing it with learned potentials"}, "values": {"band_gap_eV": 6.89, "gap_type": "direct, or nearly so", "valence_top_at": "Γ", "conduction_bottom_at": "Γ", "least_direct_gap_eV": 6.89, "numerical_error_eV": 0.06, "quasiparticle_weight_at_valence_top": 0.76, "quasiparticle_weight_at_conduction_bottom": 0.81, "gap_between_the_same_states_in_r²SCAN_eV": 4.43, "gap_between_the_same_states_with_bare_exchange_eV": 14.8, "band_gap_with_spin_orbit_eV": 6.89, "least_direct_gap_with_spin_orbit_eV": 6.89}, "measured": ["Measured on CaMoO4 (tetragonal scheelite, I41/a): band gap 3.79 eV (powder, UV-vis diffuse reflectance).", "Measured on CaMoO4 (I41/a): band gap 3.87 eV (powder, optical band gap).", "Measured on CaMoO4 (I41/a): band gap 4.76 eV (single crystal, optical absorption edge)."], "ground_state": {"method": "r²SCAN", "program": "dft", "energy_above_hull_meV_per_atom": 70, "band_gap_eV": 4.42, "magnetic_order": "none"}, "notes_on_the_results": {"notes": ["Other k-points, in another valley or along a flat band, lie so near an edge in energy that whether the gap is direct is too close to tell. Taken at face value, the valence band is about as high at the zone-boundary point k = (0, 0, 0.5) as at Γ.", "On 16 k-points, with the screening and the empty bands cut off at 100 eV, G₀W₀'s gap is an unconverged 6.79 eV. Extrapolating the mesh, from 8 and 16 points, changes that by −0.01 eV. Extrapolating the basis, by runs with harder PAW files and cutoffs of up to 260 eV on a coarser mesh, and by a remainder that is fitted to higher cutoffs in small cells, changes it by +0.11 eV. The numerical error is about ±0.06 eV, mostly from the basis.", "Spin–orbit coupling changes r²SCAN's gap by under 0.02 eV.", "The remaining notes are on the crystal's structure and ground state.", "The crystal lies 70 meV per atom above another structure of this formula, a measured one (COD 1570754) in space group I4_1/a."]}, "run_times": {"this_property": ["G₀W₀@r²SCAN quasiparticle energies with their ground state, 3 runs (24 atoms): from 23 s (2×2×2 k-mesh, 1,007 bands, 100 eV screening cutoff) to 47 s (16 k-points, 1,007 bands, 100 eV screening cutoff) on 16 vCPUs (AMD EPYC), summing to 1.8 min.", "G₀W₀@r²SCAN quasiparticle energies with their ground state, 2 runs (24 atoms, 2 k-points): 21 s (1,007 bands, 100 eV screening cutoff) and 51 s (1,077 bands, 105 eV screening cutoff) on 4 vCPUs (AMD EPYC).", "G₀W₀@r²SCAN quasiparticle energies with their ground state (24 atoms, 2 k-points, 3,917 bands, 260 eV screening cutoff): 2.3 min on 60 vCPUs (Intel Xeon).", "r²SCAN single point with band energies (24 atoms, 24 k-points, bands at 3 k-points): 11 s on 4 vCPUs (AMD EPYC).", "r²SCAN+SOC single point with band energies (24 atoms, 24 k-points, with a search for the band edges over many further k-points): 33 s on 16 vCPUs (AMD EPYC).", "Together these used 3.0 vCPU-hours."]}}